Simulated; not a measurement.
{"formula": "Y2Co5Zn5", "space_group": "Pmmm", "property": "electric field gradients and quadrupole couplings", "method": {"name": "r²SCAN", "program": "dft", "known_error": "In our tests on 74 crystals, none a known magnet or with a U, 83 quadrupole couplings lay typically 10% from the measured ones, but small ones can be far off, and in four salts with nearly degenerate d orbitals Fe's Mössbauer splittings were mostly 1.6 to 3 times too large."}, "notes": ["The gradients are for atoms at rest. Vzz is the tensor's principal value of largest size. A coupling is the size of eQVzz/h, for the isotope's tabulated quadrupole moment Q (Stone, IAEA, INDC(NDS)-0833, 2021). A site's number counts its element's sites in the structure's order.", "The gradients are those of the magnetic state, whose order, uneven filling of the orbitals or slight distortion can give a site a gradient or an asymmetry that the structure's symmetry forbids. Where it makes a site's atoms differ, the largest is given. An NQR line leaves out the hyperfine field of that order, which would split it.", "The remaining notes are on the crystal's structure and ground state.", "r²SCAN puts the magnetic metals Cr, Fe and Co too low in energy beside many of their compounds, so one that has been made can seem unstable, most of all where that element is among its competing phases.", "r²SCAN can give a metal moments that are too large, or that the real one lacks, and can choose the wrong order."], "caution": "Some of these results are doubtful; see the notes after them.", "structure": {"cell": {"a": 4.103, "b": 4.946, "c": 8.875}, "sites": [["Y", "1a", 0, 0, 0], ["Y", "1g", 0, 0.5, 0.5], ["Co", "1d", 0.5, 0, 0.5], ["Co", "4v", 0.5, 0.2508, 0.2578], ["Zn", "1f", 0.5, 0.5, 0], ["Zn", "2q", 0, 0, 0.3289], ["Zn", "2r", 0, 0.5, 0.1783]], "relaxed_in": "r²SCAN", "starting_structure": "a calculated one from the Alexandria database"}, "values": {"sites": {"Y1": {"Vzz_1e21_V_per_m2": -2.28, "asymmetry": 0.7}, "Y2": {"Vzz_1e21_V_per_m2": 2.15, "asymmetry": 0.45}, "Co1": {"Vzz_1e21_V_per_m2": 3.74, "asymmetry": 0.34, "Vzz_axis": "along b", "isotope": "59Co", "quadrupole_coupling_size_MHz": 38.0, "highest_NQR_line_MHz": 8.04}, "Co2": {"Vzz_1e21_V_per_m2": -2.37, "asymmetry": 0.52, "Vzz_axis": "along a", "isotope": "59Co", "quadrupole_coupling_size_MHz": 24.1, "highest_NQR_line_MHz": 5.02}, "Zn1": {"Vzz_1e21_V_per_m2": -4.37, "asymmetry": 0.36, "isotope": "67Zn", "quadrupole_coupling_size_MHz": 12.9, "highest_NQR_line_MHz": 3.77}, "Zn2": {"Vzz_1e21_V_per_m2": -8.75, "asymmetry": 0.14, "isotope": "67Zn", "quadrupole_coupling_size_MHz": 25.8, "highest_NQR_line_MHz": 7.71}, "Zn3": {"Vzz_1e21_V_per_m2": -7.71, "asymmetry": 0.25, "isotope": "67Zn", "quadrupole_coupling_size_MHz": 22.7, "highest_NQR_line_MHz": 6.74}}}, "ground_state": {"method": "r²SCAN", "program": "dft", "energy_above_hull_meV_per_atom": 74, "magnetic_order": "ferromagnetic", "kind_of_order_is_decided_in_this_method": false}, "notes_on_the_results": {"notes": ["By Löwdin's projections, Co1's d orbitals hold 7.80 electrons, and dxy + dx²−y² − (dxz + dyz)/2 − dz² is 0.00, with z along the axis of Vzz; Co2's d orbitals hold 7.90 electrons, and dxy + dx²−y² − (dxz + dyz)/2 − dz² is −0.12, with z along the axis of Vzz. These counts move charge from anions to cations, so they compare only between sites with like neighbours, and to about 0.03 electron. A positive imbalance makes Vzz more positive, but uneven p orbitals, which aren't counted, often outweigh it.", "At Y1, Y2, Zn1, Zn2 and Zn3, a coarser mesh of k-points may change the gradient by up to a quarter, or by 0.04 × 10²¹ V/m² where it is small.", "The remaining notes are on the crystal's structure and ground state.", "The magnetic order is undecided, since the lowest states are too close to rank with confidence."]}, "run_times": {"this_property": ["r²SCAN single point with electric field gradients, 2 runs (12 atoms, spin-polarised): 41 s (504 k-points) and 94 s (990 k-points) on 16 vCPUs.", "r²SCAN single point (12 atoms, 504 k-points, spin-polarised): 49 s on 16 vCPUs (AMD EPYC).", "Together these used 49 vCPU-minutes."]}}